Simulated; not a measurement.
{"formula": "Sr2CaSi2", "space_group": "P4/mbm", "property": "relaxed structure and formation energy", "method": {"name": "r²SCAN", "program": "dft", "known_error": "On alloys and other crystals with few anions or none in our tests, it missed measured formation enthalpies by 0.05 eV per atom and volumes by 1.5% on average. Its competing phases and elements may have used any of our builds. Put on one zero, their energies agreed within 0.13 meV per atom in nine of ten, but about one magnetic run in fifty ended in another state."}, "notes": ["A learned potential took the relaxation's first steps, and DFT finished it. No distortion of lower symmetry was looked for, except any that an order of spins or orbitals brings, so the crystal may be unstable against one.", "The hull is built from a list of measured and predicted phases of these elements, in the same method. Most of those were relaxed by a learned potential and then loosely by DFT, which in a few left the potential's cell as it was.", "The states at the Fermi level are averaged over about 0.1 eV.", "The formation energy is relative to fcc Sr (ferromagnetic in r²SCAN, unlike the real metal; the moments lower that metal by about 8 meV per Sr atom), fcc Ca and diamond Si.", "Our list of phases has no other structure of this formula, so none was compared."], "caution": "Some of these results are doubtful; see the notes after them.", "values": {"formation_energy_eV_per_atom": -0.456, "energy_above_hull_meV_per_atom": 92, "cohesive_energy_eV_per_atom": 3.46, "band_gap_eV": 0.0, "states_at_fermi_level_per_eV_per_atom": 0.67, "unenhanced_sommerfeld_coefficient_mJ_per_K2_per_mol_of_atoms": 1.57, "density_g_per_cm3": 3.01, "volume_Å3_per_atom": 29.93, "magnetic_order": "ferromagnetic", "kind_of_order_is_decided_in_this_method": false, "net_moment_μB_per_formula_unit": 0.3, "dimensions_of_bonding": 3, "is_polar": false, "nearest_neighbours_Å": {"Si–Si": 2.4, "Ca–Si": 3.22, "Sr–Si": 3.31}, "neighbours": {"Sr": "6 Si (4 at 3.31 and 2 at 3.42 Å), 4 Ca at 3.78 Å and 5 Sr (1 at 3.89 and 4 at 4.14 Å)", "Ca": "4 Si at 3.22 Å and 8 Sr at 3.78 Å", "Si": "1 Si at 2.40 Å, 2 Ca at 3.22 Å and 6 Sr (4 at 3.31 and 2 at 3.42 Å)"}, "lowest_mixture_of_other_formulas": [{"formula": "SrCaSi", "space_group": "Pnma", "share_of_atoms": 0.6, "formation_energy_eV_per_atom": -0.547, "structure_is_from": "the Materials Project"}, {"formula": "SrSi", "space_group": "Cmcm", "share_of_atoms": 0.4, "formation_energy_eV_per_atom": -0.547, "structure_is_from": "the Materials Project"}], "energy_above_that_mixture_meV_per_atom": 92}, "structure": {"cell": {"a": 7.918, "c": 4.774}, "sites": [["Sr", "4g", 0.1739, 0.6739, 0], ["Ca", "2b", 0, 0, 0.5], ["Si", "4h", 0.3927, 0.8927, 0.5]], "relaxed_in": "r²SCAN", "before_relaxation": {"source": "a calculated one from the Alexandria database", "space_group": "P4/mbm", "cell": {"a": 7.948, "c": 4.734}, "sites": [["Sr", "4g", 0.1762, 0.6762, 0], ["Ca", "2b", 0, 0, 0.5], ["Si", "4h", 0.3925, 0.8925, 0.5]]}}, "notes_on_the_results": {"notes": ["The magnetic order is undecided, since a rougher run with opposed spins, which are slight within the atomic spheres, ended near or below parallel spins and wasn't followed up. DFT often gives a metal weak moments that the real one lacks, so this one's may not be real."]}, "run_times": {"relaxation_and_ground_state": ["The learned potential PET-MAD, first guess at the structure, which DFT may not use (10 atoms): 11 s on 4 vCPUs (Intel Xeon).", "r²SCAN single point, 7 runs (10 atoms): from 11 s (144 k-points, light settings) to 92 s (144 k-points, spin-polarised, light settings) on 4 vCPUs (Intel Xeon), summing to 4.1 min.", "r²SCAN single point, 4 runs (spin-polarised): from 10 s (20 atoms, 72 k-points, light settings) to 24 s (10 atoms, 300 k-points) on 16 vCPUs (Intel Xeon), summing to 61 s.", "r²SCAN relaxation, 2 runs (10 atoms, 128 k-points): 13 s (7 steps) and 15 s (spin-polarised, 5 steps) on 16 vCPUs (Intel Xeon).", "r²SCAN single point with band energies (10 atoms, 300 k-points, bands at 93 k-points, spin-polarised): 22 s on 16 vCPUs (Intel Xeon).", "Together these used 47 vCPU-minutes."]}}